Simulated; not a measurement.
{"formula": "Zr2MoGe2", "space_group": "P4/mbm", "property": "relaxed structure and formation energy", "method": {"name": "r²SCAN", "program": "dft", "known_error": "On alloys and other crystals with few anions or none in our tests, it missed measured formation enthalpies by 0.05 eV per atom and volumes by 1.5% on average. Its competing phases and elements may have used any of our builds. Put on one zero, their energies agreed within 0.13 meV per atom in nine of ten, but about one magnetic run in fifty ended in another state."}, "notes": ["A learned potential took the relaxation's first steps, and DFT finished it. No distortion of lower symmetry was looked for, except any that an order of spins or orbitals brings, so the crystal may be unstable against one.", "The hull is built from a list of measured and predicted phases of these elements, in the same method. Most of those were relaxed by a learned potential and then loosely by DFT, which in a few left the potential's cell as it was.", "In our tests the cohesive energies of 22 transition metals missed by 0.4 eV per atom on average, and a compound carries its elements' errors in proportion.", "The states at the Fermi level are averaged over about 0.1 eV.", "The formation energy is relative to ω-Zr (lower in r²SCAN than its usual form), bcc Mo and diamond Ge.", "Our list of phases has no other structure of this formula, so none was compared."], "values": {"formation_energy_eV_per_atom": -0.739, "energy_above_hull_meV_per_atom": 14, "cohesive_energy_eV_per_atom": 5.69, "band_gap_eV": 0.0, "states_at_fermi_level_per_eV_per_atom": 0.3, "unenhanced_sommerfeld_coefficient_mJ_per_K2_per_mol_of_atoms": 0.71, "density_g_per_cm3": 7.88, "volume_Å3_per_atom": 17.86, "magnetic_order": "none", "dimensions_of_bonding": 3, "is_polar": false, "nearest_neighbours_Å": {"Ge–Ge": 2.54, "Mo–Ge": 2.67, "Zr–Ge": 2.69}, "neighbours": {"Zr": "6 Ge (2 at 2.69 and 4 at 2.84 Å), 4 Mo at 3.17 Å and 5 Zr (1 at 3.35 and 4 at 3.57 Å)", "Mo": "4 Ge at 2.67 Å and 8 Zr at 3.17 Å [distorted cuboctahedron]", "Ge": "1 Ge at 2.54 Å, 2 Mo at 2.67 Å and 6 Zr (2 at 2.69 and 4 at 2.84 Å)"}, "shortest_distances_of_other_pairs_Å": {"Mo–Mo": 3.83}, "lowest_mixture_of_other_formulas": [{"formula": "Zr4MoGe4", "space_group": "P4_12_12", "share_of_atoms": 0.6, "formation_energy_eV_per_atom": -0.823, "structure_is_by_analogy": true}, {"formula": "ZrMoGe", "space_group": "Pnma", "share_of_atoms": 0.4, "formation_energy_eV_per_atom": -0.648, "structure_is_from": "the Materials Project"}], "energy_above_that_mixture_meV_per_atom": 14}, "structure": {"cell": {"a": 6.828, "c": 3.83}, "sites": [["Zr", "4g", 0.1736, 0.6736, 0], ["Mo", "2b", 0, 0, 0.5], ["Ge", "4h", 0.3685, 0.8685, 0.5]], "relaxed_in": "r²SCAN", "before_relaxation": {"source": "a calculated one from the Alexandria database", "space_group": "P4/mbm", "cell": {"a": 6.857, "c": 3.849}, "sites": [["Zr", "4g", 0.1728, 0.6728, 0], ["Mo", "2b", 0, 0, 0.5], ["Ge", "4h", 0.3678, 0.8678, 0.5]]}}, "notes_on_the_results": {"notes": ["No lower state came from starting with parallel or opposed spins.", "It has no gap, as the valence and conduction bands overlap, by at least 0.60 eV."]}, "run_times": {"relaxation_and_ground_state": ["The learned potential PET-MAD, first guess at the structure, which DFT may not use (10 atoms): 12 s on 4 vCPUs (AMD EPYC).", "r²SCAN single point, 11 runs: from 9 s (10 atoms, 192 k-points, light settings) to 33 s (20 atoms, 96 k-points, spin-polarised, light settings) on 4 vCPUs (AMD EPYC), summing to 3.0 min.", "r²SCAN single point, 2 runs (20 atoms, spin-polarised, light settings): 14 s (96 k-points) and 16 s (90 k-points) on 16 vCPUs (AMD EPYC).", "r²SCAN relaxation (10 atoms, 216 k-points, 4 steps): 17 s on 4 vCPUs (AMD EPYC).", "r²SCAN single point with band energies, 2 runs (10 atoms, 224 k-points): 9 s (bands at 138 k-points) and 15 s (bands at 405 k-points) on 16 vCPUs (AMD EPYC).", "r²SCAN single point with band energies, 2 runs (10 atoms, 224 k-points): 10 s (bands at 15 k-points) and 15 s (bands at 9 k-points) on 4 vCPUs (AMD EPYC).", "Together these used 30 vCPU-minutes."]}}